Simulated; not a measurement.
{"material": "amorphous Nb₀.₉Ga₀.₁O₂.₄ on monolayer WS₂", "family": "amorphous insulators on monolayer channels", "design": {"channel": "WS2", "host": "Nb", "guest": "Ga", "share": 0.1, "nitrogen": 0}, "what": "one periodic stack of amorphous Nb₀.₉Ga₀.₁O₂.₄ and monolayer WS₂, with two interfaces", "formula": "Ga3Nb29W12H8O81S24", "method": "A stack is periodic, with one perfect trigonal prismatic sheet of 12 formula units between the two faces of a film of the insulator. The film was melted and quenched alone by the learned potential PET-MAD, with every mass set to 25 u, and four hydrogens on each face, which extra anions balance (two H₂O in an oxide). Restraints kept it within 21 Å, the anions apart, and each hydrogen on an anion near its face. That potential, with D3's dispersion, laid the sheet on the film and set the stack's height. Then r²SCAN+rVV10 relaxed its atoms for up to about eight steps at Γ, and r²SCAN at one other k-point lined up the sheet and the film's middle by the potentials at their atoms. The insulator's edges are medians over 6 cells of the glass alone, which PET-MAD quenched and r²SCAN relaxed. They are from PBE0 with 1/ε∞ of exact exchange, in one snapshot of PET-MAD's zero-point and 300 K vibrations. The sheet is cut from the 2H crystal, as r²SCAN+rVV10 relaxes that. Its edges are the free sheet's in HSE06, each moved as spin–orbit coupling moves r²SCAN's. The code is our DFT code, but for the crystal, the spin–orbit shifts and the glass's ε∞, which are VASP's.", "check_against_measurements": {"summary": "This method failed its check, against 20 barriers for holes by photoemission on MoS₂ and WS₂ of one or more layers. A change of insulator was 1.31 eV off (root mean square), where 0.5 was allowed and predicting no change gives 1.28. The values were 1.0 eV off, and the worst, one each of TiO₂ and ZnO, 2.5 eV. Three changes of channel on silica were 0.95 eV off, against 0.57. Six conduction edges by internal photoemission were from 0.4 eV too low to 1.4 eV too high. These figures are from before hydrogen was tethered to the anions in the melt. The channel's gap, which the barrier for electrons subtracts, is unchecked, as are the density, the permittivity and the bonds.", "properties": {}}, "caveats": ["The barriers rest on the dipoles of the film's faces, which the potential and the assumed amount of hydrogen set, and the standard errors leave that out. The potential feels no long-range field, and nothing keeps a film unpolarised. So a stack's barriers are for the film's middle, between faces whose own can differ by 2 eV. An insulator that is grown on a sheet may meet it quite differently, and its screening of the sheet's gap isn't included.", "A stack has a gap if r²SCAN gives it over 0.3 eV at its one k-point. The others are averaged in, and the mean is unsound if they are the majority.", "By our own rule, a cell is partly crystallised if its cations' strongest Bragg peak is over half a perfect crystal's. Glassy ones have 0.15 to 0.4 of it, and some lie between.", "The hybrid's gaps of these glasses can miss those of real films by about 2 eV either way. Silica's is 9.9 eV against a measured 8.9 (Afanas'ev and Stesmans, 2000).", "The quick quench leaves defects in some films, such as molecules of water, or silicon with under four anions."], "this_stack": {"electron_barrier_ev": -0.221, "hole_barrier_ev": 3.539, "r2scan_gap_at_one_k_point_ev": 1.222}, "mean_of_all_stacks": {"electron_barrier_ev": -0.02, "hole_barrier_ev": 3.338, "percent_with_a_gap": 100.0}, "partly_crystallised": false, "strongest_bragg_peak_of_the_cations": 0.261, "closest_pair_across_without_hydrogen": {"atoms": "S–O", "angstrom": 2.97}, "hydrogens_on_no_anion": 0, "oxygens_with_two_or_more_hydrogens": 1, "quench_ps": 15.3, "structure_from_learned_potential": {"lattice_angstrom": [[10.97, 0.0, 0.0], [-5.485, 9.5, 0.0], [0.0, 0.0, 24.355]], "sites_fractional": [["W", 0.1733, 0.6746, 0.066], ["S", 0.8406, 0.3418, 0.0016], ["S", 0.8404, 0.342, 0.1298], ["W", 0.3407, 0.0086, 0.066], ["S", 0.0073, 0.6745, 0.0015], ["S", 0.0067, 0.676, 0.1296], ["W", 0.174, 0.1752, 0.0653], ["S", 0.8398, 0.8413, 0.0013], ["S", 0.8408, 0.8424, 0.1295], ["W", 0.3397, 0.5077, 0.066], ["S", 0.007, 0.1754, 0.0013], ["S", 0.0074, 0.1759, 0.1287], ["W", 0.5066, 0.8419, 0.066], ["S", 0.1729, 0.5075, 0.0023], ["S", 0.1733, 0.5083, 0.13], ["W", 0.5075, 0.3427, 0.0666], ["S", 0.1747, 0.0083, 0.0015], ["S", 0.1729, 0.0084, 0.1295], ["W", 0.6736, 0.6749, 0.066], ["S", 0.3411, 0.3421, 0.0017], ["S", 0.3389, 0.3413, 0.1302], ["W", 0.84, 0.008, 0.0653], ["S", 0.5061, 0.6749, 0.0022], ["S", 0.5067, 0.6754, 0.1299], ["W", 0.674, 0.1753, 0.066], ["S", 0.3398, 0.8414, 0.0022], ["S", 0.3399, 0.8419, 0.1301], ["W", 0.8403, 0.5086, 0.0658], ["S", 0.5082, 0.1769, 0.0027], ["S", 0.5074, 0.1751, 0.1303], ["W", 0.0066, 0.8416, 0.0653], ["S", 0.6736, 0.5087, 0.002], ["S", 0.6749, 0.5095, 0.1304], ["W", 0.0069, 0.3421, 0.0658], ["S", 0.6727, 0.0083, 0.0016], ["S", 0.6745, 0.0087, 0.1298], ["Ga", 0.4373, 0.7043, 0.5956], ["Nb", 0.9378, 0.0994, 0.3102], ["O", 0.3748, 0.446, 0.4832], ["Nb", 0.7715, 0.7448, 0.6148], ["O", 0.2718, 0.5481, 0.3167], ["O", 0.4556, 0.7806, 0.35], ["O", 0.2337, 0.232, 0.7359], ["O", 0.258, 0.421, 0.8164], ["O", 0.2275, 0.6324, 0.7769], ["O", 0.2884, 0.3224, 0.3854], ["O", 0.5837, 0.0226, 0.7346], ["Nb", 0.4706, 0.044, 0.8418], ["O", 0.4434, 0.9738, 0.4941], ["O", 0.1458, 0.3836, 0.706], ["Nb", 0.2928, 0.3917, 0.3154], ["O", 0.8256, 0.7188, 0.5273], ["O", 0.6474, 0.184, 0.3708], ["O", 0.094, 0.9974, 0.5495], ["O", 0.9116, 0.3767, 0.6739], ["Nb", 0.8666, 0.1164, 0.449], ["Nb", 0.3532, 0.6339, 0.8386], ["Nb", 0.6267, 0.36, 0.6113], ["O", 0.7082, 0.7617, 0.6813], ["O", 0.0989, 0.2242, 0.4911], ["O", 0.3169, 0.6897, 0.5409], ["O", 0.8257, 0.1243, 0.53], ["Nb", 0.1738, 0.9536, 0.3633], ["O", 0.509, 0.6215, 0.87], ["O", 0.5622, 0.901, 0.5693], ["O", 0.3326, 0.1969, 0.5208], ["O", 0.0081, 0.5127, 0.2326], ["O", 0.9083, 0.9751, 0.4894], ["Nb", 0.185, 0.0392, 0.7708], ["O", 0.5827, 0.4315, 0.5374], ["Nb", 0.9906, 0.1062, 0.5643], ["Nb", 0.0814, 0.4397, 0.6407], ["O", 0.9769, 0.3027, 0.8315], ["O", 0.786, 0.4832, 0.3392], ["O", 0.754, 0.9509, 0.3219], ["O", 0.1247, 0.867, 0.8133], ["O", 0.4171, 0.2942, 0.6297], ["O", 0.2669, 0.8421, 0.722], ["O", 0.947, 0.7757, 0.4135], ["O", 0.2652, 0.6403, 0.8959], ["Nb", 0.8215, 0.3426, 0.8371], ["O", 0.8945, 0.2513, 0.3139], ["O", 0.6338, 0.2816, 0.6781], ["O", 0.3789, 0.1097, 0.7907], ["O", 0.6669, 0.1563, 0.8591], ["O", 0.4731, 0.4882, 0.7108], ["O", 0.4427, 0.7733, 0.6645], ["Nb", 0.3175, 0.3683, 0.674], ["Nb", 0.2862, 0.7879, 0.4865], ["Nb", 0.9793, 0.8468, 0.4881], ["O", 0.5781, 0.7262, 0.4498], ["Ga", 0.7833, 0.6136, 0.3856], ["O", 0.7349, 0.6352, 0.7874], ["Nb", 0.2409, 0.6841, 0.3603], ["O", 0.4575, 0.4318, 0.2763], ["O", 0.1272, 0.6327, 0.6293], ["O", 0.0272, 0.299, 0.59], ["O", 0.7504, 0.3484, 0.5586], ["Nb", 0.5556, 0.5809, 0.4965], ["O", 0.0699, 1.0, 0.3206], ["O", 0.3239, 0.8828, 0.4078], ["Nb", 0.8653, 0.3734, 0.3648], ["O", 0.7121, 0.5473, 0.631], ["Nb", 0.1163, 0.7879, 0.6598], ["O", 0.5807, 0.6681, 0.572], ["O", 0.7371, 0.4169, 0.8881], ["O", 0.3026, 0.5008, 0.6258], ["O", 0.9179, 0.2956, 0.427], ["Nb", 0.4954, 0.094, 0.4146], ["O", 0.1167, 0.9558, 0.7057], ["O", 0.8964, 0.1668, 0.7344], ["O", 0.1634, 0.1794, 0.6187], ["O", 0.2532, 0.9327, 0.6135], ["O", 0.2366, 0.6355, 0.4338], ["O", 0.6528, 0.5298, 0.4437], ["Nb", 0.2561, 0.2398, 0.4586], ["O", 0.4222, 0.8567, 0.8233], ["Nb", 0.6248, 0.0799, 0.5539], ["O", 0.6753, 0.6828, 0.3529], ["O", 0.1627, 0.7876, 0.3269], ["O", 0.4885, 0.2528, 0.4403], ["O", 0.0467, 0.5236, 0.357], ["O", 0.9587, 0.7744, 0.626], ["O", 0.3853, 0.0316, 0.9023], ["Nb", 0.7413, 0.194, 0.6989], ["Nb", 0.6757, 0.3684, 0.4838], ["Nb", 0.6265, 0.8155, 0.3749], ["O", 0.504, 0.7194, 0.7683], ["O", 0.0606, 0.093, 0.8071], ["Nb", 0.062, 0.2514, 0.7747], ["O", 0.1392, 0.2584, 0.281], ["O", 0.1689, 0.0369, 0.4361], ["O", 0.9213, 0.0318, 0.2362], ["O", 0.69, 0.9869, 0.4226], ["O", 0.7589, 0.3181, 0.7686], ["O", 0.3591, 0.0914, 0.3541], ["O", 0.9957, 0.6619, 0.7216], ["Nb", 0.0895, 0.6895, 0.7861], ["Nb", 0.2845, 0.1103, 0.5883], ["Ga", 0.6184, 0.6529, 0.7422], ["O", 0.7163, 0.1213, 0.6299], ["O", 0.8594, 0.9529, 0.6026], ["O", 0.1237, 0.7915, 0.5032], ["O", 0.9717, 0.104, 0.3892], ["O", 0.4985, 0.1451, 0.5823], ["O", 0.8315, 0.4597, 0.4404], ["Nb", 0.4356, 0.8337, 0.7327], ["O", 0.9669, 0.5487, 0.8317], ["O", 0.6557, 0.1817, 0.4772], ["H", 0.996, 0.4292, 0.2507], ["H", 0.9966, 0.5668, 0.2612], ["H", 0.5536, 0.4879, 0.289], ["H", 0.0085, 0.0595, 0.2175], ["H", 0.5152, 0.6127, 0.9092], ["H", 0.6984, 0.6201, 0.8243], ["H", 0.3287, 0.3933, 0.8151], ["H", 0.6577, 0.3509, 0.9096]]}, "structure_after_r2scan": {"lattice_angstrom": [[10.97, 0.0, 0.0], [-5.485, 9.5, 0.0], [0.0, 0.0, 24.355]], "sites_fractional": [["W", 0.2004, 0.6711, 0.0696], ["S", 0.8671, 0.3379, 0.005], ["S", 0.8669, 0.3376, 0.1339], ["W", 0.3668, 0.0047, 0.0695], ["S", 0.0337, 0.6709, 0.0048], ["S", 0.0336, 0.6724, 0.1334], ["W", 0.2004, 0.1711, 0.0695], ["S", 0.8657, 0.8372, 0.0049], ["S", 0.8671, 0.8376, 0.1338], ["W", 0.3659, 0.5037, 0.0701], ["S", 0.0335, 0.1711, 0.005], ["S", 0.0338, 0.1717, 0.1335], ["W", 0.5327, 0.8384, 0.0699], ["S", 0.2008, 0.5045, 0.0052], ["S", 0.1998, 0.5046, 0.1344], ["W", 0.5335, 0.3382, 0.0705], ["S", 0.2001, 0.0047, 0.0051], ["S", 0.1996, 0.0041, 0.1339], ["W", 0.7003, 0.6713, 0.0701], ["S", 0.3674, 0.3379, 0.0054], ["S", 0.3659, 0.3371, 0.1346], ["W", 0.8663, 0.0041, 0.0695], ["S", 0.5328, 0.6709, 0.0064], ["S", 0.533, 0.6713, 0.1345], ["W", 0.7002, 0.1712, 0.0696], ["S", 0.3668, 0.8382, 0.0051], ["S", 0.3662, 0.8381, 0.1343], ["W", 0.8671, 0.5047, 0.0697], ["S", 0.5341, 0.1727, 0.0056], ["S", 0.5335, 0.1708, 0.1344], ["W", 0.0331, 0.8379, 0.069], ["S", 0.6996, 0.5048, 0.0061], ["S", 0.7009, 0.505, 0.1346], ["W", 0.034, 0.3384, 0.0695], ["S", 0.6992, 0.0042, 0.0051], ["S", 0.7001, 0.0046, 0.1341], ["Ga", 0.4256, 0.6969, 0.5947], ["Nb", 0.9332, 0.0974, 0.3109], ["O", 0.3911, 0.4586, 0.4761], ["Nb", 0.7619, 0.7467, 0.6133], ["O", 0.2657, 0.5408, 0.3196], ["O", 0.4489, 0.7763, 0.3454], ["O", 0.2249, 0.2321, 0.7341], ["O", 0.2425, 0.4205, 0.8133], ["O", 0.2216, 0.6355, 0.7668], ["O", 0.2641, 0.3061, 0.3824], ["O", 0.5722, 0.0208, 0.7342], ["Nb", 0.4595, 0.0427, 0.8411], ["O", 0.4321, 0.981, 0.4973], ["O", 0.1334, 0.3799, 0.7036], ["Nb", 0.2791, 0.3836, 0.3127], ["O", 0.8152, 0.7314, 0.5226], ["O", 0.6544, 0.2016, 0.3681], ["O", 0.0888, 0.0016, 0.5475], ["O", 0.9007, 0.3752, 0.6736], ["Nb", 0.8183, 0.1005, 0.4504], ["Nb", 0.3298, 0.6331, 0.8359], ["Nb", 0.6177, 0.3612, 0.6109], ["O", 0.6975, 0.7631, 0.6795], ["O", 0.1125, 0.2403, 0.4945], ["O", 0.3065, 0.696, 0.5417], ["O", 0.8118, 0.1189, 0.5319], ["Nb", 0.177, 0.9635, 0.3655], ["O", 0.4764, 0.6293, 0.8764], ["O", 0.5534, 0.8991, 0.5686], ["O", 0.3347, 0.1989, 0.5192], ["O", 0.0403, 0.5457, 0.2404], ["O", 0.9069, 0.9947, 0.4881], ["Nb", 0.174, 0.0372, 0.7697], ["O", 0.5918, 0.4423, 0.5334], ["Nb", 0.9837, 0.1108, 0.5631], ["Nb", 0.0684, 0.44, 0.6399], ["O", 0.9648, 0.299, 0.8292], ["O", 0.799, 0.4953, 0.3405], ["O", 0.7225, 0.9673, 0.3106], ["O", 0.1119, 0.8649, 0.8105], ["O", 0.4113, 0.3003, 0.6264], ["O", 0.2609, 0.8505, 0.7186], ["O", 0.9435, 0.7863, 0.4119], ["O", 0.2085, 0.6381, 0.8796], ["Nb", 0.8065, 0.336, 0.8366], ["O", 0.9013, 0.2563, 0.3167], ["O", 0.6278, 0.2857, 0.6766], ["O", 0.3666, 0.1106, 0.7911], ["O", 0.6571, 0.1511, 0.8585], ["O", 0.4613, 0.4885, 0.7082], ["O", 0.4354, 0.7714, 0.6629], ["Nb", 0.3051, 0.3661, 0.672], ["Nb", 0.2795, 0.7953, 0.4873], ["Nb", 0.9771, 0.8601, 0.485], ["O", 0.6074, 0.7424, 0.4437], ["Ga", 0.7825, 0.6282, 0.3799], ["O", 0.7232, 0.6334, 0.784], ["Nb", 0.2407, 0.6872, 0.3618], ["O", 0.4476, 0.4257, 0.2771], ["O", 0.1155, 0.6334, 0.6295], ["O", 0.0152, 0.298, 0.589], ["O", 0.7359, 0.3359, 0.5588], ["Nb", 0.5751, 0.599, 0.4912], ["O", 0.0751, 0.0165, 0.3241], ["O", 0.328, 0.8854, 0.4085], ["Nb", 0.8681, 0.3785, 0.3667], ["O", 0.706, 0.5512, 0.6286], ["Nb", 0.1068, 0.7909, 0.6586], ["O", 0.5751, 0.6703, 0.5692], ["O", 0.7215, 0.4133, 0.8845], ["O", 0.2915, 0.5006, 0.6238], ["O", 0.9181, 0.2775, 0.4259], ["Nb", 0.5067, 0.0895, 0.4121], ["O", 0.1058, 0.9572, 0.7036], ["O", 0.8848, 0.164, 0.732], ["O", 0.1571, 0.1806, 0.6181], ["O", 0.2438, 0.9334, 0.6109], ["O", 0.2453, 0.6439, 0.4354], ["O", 0.666, 0.533, 0.4399], ["Nb", 0.262, 0.256, 0.4596], ["O", 0.4066, 0.8551, 0.8204], ["Nb", 0.6113, 0.078, 0.5554], ["O", 0.6849, 0.7007, 0.3444], ["O", 0.1575, 0.7912, 0.3323], ["O", 0.4989, 0.2489, 0.4422], ["O", 0.0513, 0.5255, 0.363], ["O", 0.9494, 0.775, 0.6229], ["O", 0.3773, 0.0257, 0.9024], ["Nb", 0.7299, 0.1887, 0.7003], ["Nb", 0.6755, 0.3669, 0.4824], ["Nb", 0.6307, 0.8333, 0.3642], ["O", 0.4891, 0.7151, 0.7676], ["O", 0.0491, 0.0917, 0.8053], ["Nb", 0.0516, 0.2498, 0.7736], ["O", 0.1214, 0.2501, 0.2782], ["O", 0.163, 0.0416, 0.4369], ["O", 0.9016, 0.9993, 0.243], ["O", 0.6337, 0.9809, 0.4182], ["O", 0.742, 0.3096, 0.7679], ["O", 0.3643, 0.0938, 0.356], ["O", 0.9883, 0.6666, 0.7208], ["Nb", 0.0811, 0.6868, 0.7851], ["Nb", 0.2778, 0.1121, 0.5866], ["Ga", 0.6054, 0.6535, 0.7404], ["O", 0.7023, 0.1166, 0.631], ["O", 0.8554, 0.9565, 0.6019], ["O", 0.1103, 0.7924, 0.5002], ["O", 0.8948, 0.0418, 0.3877], ["O", 0.4875, 0.1449, 0.5842], ["O", 0.838, 0.4464, 0.4429], ["Nb", 0.4216, 0.8296, 0.7308], ["O", 0.9487, 0.5416, 0.8253], ["O", 0.6642, 0.1739, 0.4764], ["H", 0.0103, 0.4522, 0.2542], ["H", 0.9881, 0.5787, 0.2615], ["H", 0.5408, 0.507, 0.2809], ["H", 0.9922, 0.0302, 0.2262], ["H", 0.4884, 0.6338, 0.9159], ["H", 0.688, 0.6059, 0.8208], ["H", 0.318, 0.4004, 0.8078], ["H", 0.6574, 0.3585, 0.9135]]}, "definitions": "The barrier for holes is the channel's valence edge less the insulator's, and that for electrons is the insulator's conduction edge less the channel's. By our own rule, the glass's valence edge passes over one filled level for every 20 anions, which in oxides usually puts it 0.2 to 0.7 eV under the highest, and with nitrogen can put it further. Its conduction edge passes over up to as many empty levels that are spread over fewer than ten atoms.", "run_times": ["r²SCAN and HSE06 on the channel in our DFT code, 2 runs (3 to 12 atoms): 22 to 28 s each on 16 vCPUs (AMD EPYC, Intel Xeon).", "melt, quench and vibrations of the glass with PET-MAD, 6 runs (102 atoms): 2,081 to 2,597 s each on 4 vCPUs (AMD EPYC).", "r²SCAN relaxation of the glass in our DFT code, 6 runs (102 atoms): 242 to 1,016 s each on 16 vCPUs (AMD EPYC, Intel Xeon).", "levels of the glass in our DFT code, once with HSE06 and twice with dielectric-dependent PBE0, 6 runs (102 atoms): 358 to 429 s each on 16 vCPUs (AMD EPYC).", "melt and quench of the film with PET-MAD, 16 runs (121 atoms): 772 to 2,103 s each on 4 vCPUs (AMD EPYC, Intel Xeon).", "relaxation of the sheet on the film with PET-MAD and D3, 16 runs (157 atoms): 383 to 589 s each on 4 vCPUs (AMD EPYC, Intel Xeon).", "r²SCAN+rVV10 relaxation of the stack in our DFT code, 16 runs (157 atoms): 59 to 190 s each on 16 vCPUs (AMD EPYC, Intel Xeon)."]}